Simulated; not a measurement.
{"material": "TiSb on InAlP₂(110)", "family": "metallic compounds on III–V and II–VI semiconductors", "design": {"semiconductor": "InAlP2", "face": "(110)", "contact": "TiSb"}, "name": "TiSb on InAlP₂(110)", "semiconductor": "InAlP2", "semiconductor_face": "(110)", "contact": "TiSb", "contact_structure": "relaxed from COD 1531830", "contact_space_group": "P6_3/mmc", "spin": "none, so any magnetic order is left out", "terminating_element": null, "segregated_element": null, "method": "Periodic cells of alternating semiconductor and contact, each with two interfaces and its own orientation of the contact, which takes the strain. The learned potential PET-MAD chose each cell's endings and arrangement. Our DFT code then relaxed all but the semiconductor's middle in r²SCAN (with that build's own PAW datasets, at 480 eV). That build's own runs of the bulk crystals set its energies and levels against tables of the crystals' lattices, energies of formation and HSE06 band edges. Those tables and the comparison with measurements were made beforehand, with older builds of our DFT code. The potential searched the cell twice, on slabs with 6 and with 12 Å of the contact, and the first structure was kept unless the second was over 0.02 J/m² lower by that potential. A barrier joins r²SCAN's Fermi level to the bulk's HSE06 band edges through the electrostatic potential in that middle, with spin–orbit coupling in the valence edge. It and the interface energy are means of the cell's two interfaces. The interface energy is against the bulk semiconductor and the strained contact, whose strain energy is the learned potential's, at the chemical potentials given, which are in the middle of any range that is left free, and against the pure element for any added atoms. That with no reservoir has each cell at the potentials that favour it least, of those that the two crystals allow with the difference between the two mixed elements held as given. A relaxation has settled once its forces are under 0.12 eV/Å and the next step promises under 0.03 eV, or once they are under 0.35 eV/Å and two steps have gained under 0.03 eV.", "check_against_measurements": {"summary": "This method failed its comparison with measurements on such contacts. Against 47 published barriers of cleanly laid contacts on III–V crystals, nearly all pure metals and two on an antimony-covered face, it was 0.30 eV off (root mean square), and 0.19 eV too low on average. The difference between two contacts on one crystal was 0.22 eV off, which is worse than the 0.17 eV of predicting none, though the difference between two semiconductors under one metal did beat that. These compounds, the ordered alloys and interface energies are unchecked. So these values are this method's, and aren't known to be a real contact's.", "properties": {}}, "notes": ["with one cell, the barrier is that of the arrangement found, and another search could give a different one", "every interface is clean and at 0 K; the search lets the outer 3 to 4 Å of each crystal mix, which for a reactive metal can take up most or all of the contact, as that may be only 11 Å thick", "the search is short and can miss the lowest arrangement, and the barriers have no image lowering or band bending", "the k-mesh is shifted to leave out the zone's centre, so states at a band's very edge aren't sampled; a negative barrier means that the Fermi level lies in the band, and its size is rough", "VASP supplied the band edges' small steps from the k-mesh to the true extrema, and the spin–orbit shift", "the two mixed elements' chemical potentials differ as the energies of formation of InP and AlP do, or as nearly as the contact allows", "InAlP₂ is an ordered crystal, which stands for the alloy with equal parts"], "electron_barrier_eV": 0.83, "hole_barrier_eV": 1.4, "hse06_band_gap_eV": 2.23, "interface_energy_J_per_m2": 0.74, "interface_energy_with_no_reservoir_J_per_m2": 1.02, "values_are": "means over the cells", "cells_without_a_result": 0, "barrier_standard_error_eV": 0.14, "barrier_standard_error_is": "from the 0.14 eV by which such a contact's cells usually scatter", "chemical_potentials_against_the_elements_eV": {"In": -0.36, "Al": -1.1, "P": -0.36, "Ti": -0.58, "Sb": -0.58}, "cells": [{"contact_face": "(10-11)", "contact_strains_percent": [5.2, -5.9], "area_angstrom2": 114.2, "formula": "Al30In32P65Sb32Ti37", "electron_barrier_eV": 0.83, "hole_barrier_eV": 1.4, "interface_energy_J_per_m2": 0.74, "k_mesh": [4, 2, 1], "largest_force_eV_per_angstrom": 0.091, "relaxation_settled": true, "thickest_mixed_layer_angstrom": 0.0, "contact_atoms": 69, "contact_atoms_over_3.6_angstrom_from_the_semiconductors": 38, "structure_from_the_learned_potential": {"lattice_angstrom": [[4.012, 5.692, 0.0], [-12.035, 11.384, 0.0], [7.538, -3.324, 38.325]], "species": ["Ti", "Ti", "Ti", "Ti", "Sb", "Sb", "Ti", "Sb", "Sb", "Sb", "Ti", "Ti", "Sb", "Sb", "Sb", "Ti", "Ti", "Ti", "Ti", "Ti", "P", "Ti", "In", "P", "In", "P", "P", "P", "P", "P", "P", "Al", "Al", "P", "Al", "P", "Al", "Al", "In", "In", "In", "In", "In", "P", "P", "P", "P", "P", "Al", "P", "Al", "P", "Al", "P", "Al", "P", "Al", "P", "In", "In", "In", "In", "In", "P", "P", "P", "P", "P", "Al", "P", "Al", "P", "Al", "P", "Al", "P", "Al", "P", "In", "In", "In", "In", "In", "P", "P", "P", "P", "P", "Al", "P", "Al", "P", "Al", "P", "Al", "P", "Al", "P", "In", "In", "In", "In", "In", "P", "P", "P", "P", "P", "Al", "P", "Al", "P", "Al", "P", "Al", "P", "Al", "P", "P", "P", "P", "P", "P", "In", "In", "In", "In", "In", "Al", "Al", "Al", "P", "Al", "P", "Al", "P", "P", "P", "P", "P", "P", "In", "P", "In", "In", "In", "P", "In", "Ti", "Ti", "Ti", "Ti", "Sb", "Sb", "Sb", "Ti", "Sb", "Ti", "Ti", "Ti", "Sb", "Sb", "Sb", "Sb", "Ti", "Ti", "Ti", "Ti", "Sb", "Sb", "Sb", "Sb", "Ti", "Ti", "Ti", "Ti", "Sb", "Sb", "Sb", "Sb", "Ti", "Ti", "Ti", "Ti", "Sb", "Sb", "Sb", "Sb", "Ti", "Ti", "Ti", "Ti", "Sb", "Sb", "Sb", "Sb"], "cartesian_positions_angstrom": [[0.142, 2.378, -15.944], [-3.894, 11.034, -16.039], [-0.284, 9.562, -15.89], [-8.191, 12.594, -15.949], [-4.428, 8.641, -14.827], [-8.657, 10.157, -14.775], [-7.05, 7.845, -14.858], [-1.116, 7.141, -14.551], [2.86, 6.117, -14.519], [-1.958, 3.587, -14.422], [0.49, 4.815, -14.445], [-7.352, 15.062, -14.33], [-5.71, 12.622, -14.438], [-1.823, 11.103, -14.176], [-9.856, 13.861, -14.072], [-6.249, 10.24, -13.24], [0.963, 7.4, -12.584], [-2.161, 8.762, -12.585], [-0.212, 2.187, -12.468], [-9.529, 11.585, -12.461], [-7.743, 16.452, -12.31], [-2.015, 5.381, -12.343], [-6.207, 7.711, -12.146], [0.273, 4.632, -11.972], [-6.046, 14.152, -11.926], [-4.285, 9.772, -11.837], [0.034, 9.648, -11.761], [-7.95, 10.018, -11.504], [-2.076, 7.055, -10.405], [2.171, 7.18, -10.319], [-10.043, 12.83, -10.235], [-7.967, 17.123, -10.038], [0.083, 5.866, -10.016], [-6.017, 12.662, -9.893], [-3.994, 5.507, -9.971], [-6.082, 6.66, -9.919], [-4.143, 11.151, -9.935], [-8.079, 11.505, -9.755], [-1.936, 2.825, -8.111], [-2.0, 8.459, -8.119], [-6.064, 8.446, -8.085], [-10.03, 14.254, -8.08], [-6.033, 14.272, -7.961], [0.022, 4.475, -8.064], [-8.029, 15.807, -8.043], [-3.974, 4.307, -7.956], [-4.047, 9.951, -7.933], [-8.025, 10.061, -7.917], [-8.024, 11.384, -6.018], [-6.018, 12.678, -6.018], [-4.012, 5.692, -6.018], [-2.006, 6.986, -6.018], [-4.012, 11.384, -6.018], [-6.018, 6.986, -6.018], [-12.035, 11.384, -6.018], [-10.03, 12.678, -6.018], [-0.0, 5.692, -6.018], [2.006, 6.986, -6.018], [-6.018, 14.23, -4.012], [-2.006, 8.538, -4.012], [-6.018, 8.538, -4.012], [2.006, 2.846, -4.012], [-2.006, 2.846, -4.012], [-8.024, 10.09, -4.012], [-4.012, 4.398, -4.012], [-4.012, 10.09, -4.012], [-8.024, 15.782, -4.012], [-0.0, 4.398, -4.012], [-8.024, 11.384, -2.006], [-6.018, 12.678, -2.006], [-4.012, 5.692, -2.006], [-2.006, 6.986, -2.006], [-4.012, 11.384, -2.006], [-6.018, 6.986, -2.006], [-12.035, 11.384, -2.006], [-10.03, 12.678, -2.006], [-0.0, 5.692, -2.006], [2.006, 6.986, -2.006], [-6.018, 14.23, -0.0], [-2.006, 8.538, -0.0], [-6.018, 8.538, -0.0], [2.006, 2.846, -0.0], [-2.006, 2.846, -0.0], [-8.024, 10.09, 0.0], [-4.012, 4.398, 0.0], [-4.012, 10.09, 0.0], [-8.024, 15.782, 0.0], [-0.0, 4.398, 0.0], [-8.024, 11.384, 2.006], [-6.018, 12.678, 2.006], [-4.012, 5.692, 2.006], [-2.006, 6.986, 2.006], [-4.012, 11.384, 2.006], [-6.018, 6.986, 2.006], [-12.035, 11.384, 2.006], [-10.03, 12.678, 2.006], [-0.0, 5.692, 2.006], [2.006, 6.986, 2.006], [-6.018, 14.23, 4.012], [-2.006, 8.538, 4.012], [-6.018, 8.538, 4.012], [2.006, 2.846, 4.012], [-2.006, 2.846, 4.012], [-8.024, 10.09, 4.012], [-4.012, 4.398, 4.012], [-4.012, 10.09, 4.012], [-8.024, 15.782, 4.012], [-0.0, 4.398, 4.012], [-8.024, 11.384, 6.018], [-6.018, 12.678, 6.018], [-4.012, 5.692, 6.018], [-2.006, 6.986, 6.018], [-4.012, 11.384, 6.018], [-6.018, 6.986, 6.018], [-12.035, 11.384, 6.018], [-10.03, 12.678, 6.018], [-0.0, 5.692, 6.018], [2.006, 6.986, 6.018], [-8.01, 9.989, 7.899], [-0.038, 4.39, 7.987], [-8.004, 15.808, 7.975], [-4.06, 4.336, 8.033], [-3.994, 10.111, 8.11], [-10.03, 14.34, 7.906], [-2.032, 2.824, 8.06], [-5.961, 8.513, 8.043], [-6.052, 14.223, 8.036], [-2.025, 8.411, 8.181], [-8.079, 11.338, 9.794], [0.087, 5.572, 10.022], [-7.92, 17.202, 9.87], [-9.958, 12.829, 9.863], [-4.066, 11.544, 10.062], [-5.97, 6.982, 10.066], [-4.077, 5.484, 10.113], [2.033, 6.988, 10.142], [-6.17, 12.741, 10.147], [-1.998, 6.761, 10.242], [-8.13, 9.875, 11.622], [0.581, 4.874, 12.242], [-7.573, 16.422, 12.046], [-7.873, 13.968, 11.936], [-0.412, 9.744, 12.022], [-1.889, 3.431, 11.862], [-2.852, 8.523, 12.135], [-6.016, 8.452, 12.158], [-4.298, 10.653, 12.256], [1.288, 1.978, 12.297], [-0.435, 7.168, 12.62], [-6.537, 11.492, 12.519], [2.531, 6.403, 12.944], [-9.493, 10.532, 13.471], [-5.97, 13.703, 14.42], [-2.006, 5.625, 14.366], [-5.952, 6.975, 14.57], [-0.577, 10.199, 14.483], [2.256, 4.197, 14.708], [-4.364, 11.342, 14.717], [-8.733, 13.028, 14.62], [-0.342, 3.213, 14.276], [1.054, 7.857, 14.944], [-7.137, 10.594, 15.074], [-3.009, 8.974, 15.07], [-11.282, 11.989, 15.112], [-7.91, 8.245, 16.237], [-7.527, 15.166, 16.325], [0.156, 5.488, 16.108], [-3.71, 6.694, 16.366], [-8.452, 12.832, 17.468], [-4.332, 11.645, 17.651], [-0.345, 3.131, 17.452], [-0.426, 9.986, 17.432], [-11.135, 12.037, 17.855], [-6.828, 10.476, 17.858], [1.192, 7.624, 17.861], [-3.103, 9.203, 17.791], [-9.477, 9.676, 18.118], [-5.604, 8.032, 18.032], [2.432, 5.152, 17.872], [-1.463, 6.844, 17.986], [2.03, 2.853, 19.35], [-6.332, 13.008, 19.25], [-2.309, 4.519, 19.164], [-1.977, 11.387, 19.392], [-10.8, 11.873, 20.578], [-6.785, 10.677, 20.706], [1.319, 7.916, 20.666], [-2.8, 9.036, 20.577], [2.591, 5.395, 20.728], [-9.28, 9.465, 20.947], [-1.148, 6.749, 20.78], [-5.504, 8.229, 20.924], [-7.934, 14.31, 21.197], [-3.995, 12.74, 20.973], [0.063, 4.282, 20.748], [-3.836, 5.907, 21.131]]}, "structure_relaxed_in_r2scan": {"lattice_angstrom": [[4.012, 5.692, 0.0], [-12.035, 11.384, 0.0], [7.513, -3.329, 38.422]], "species": ["Ti", "Ti", "Ti", "Ti", "Sb", "Sb", "Ti", "Sb", "Sb", "Sb", "Ti", "Ti", "Sb", "Sb", "Sb", "Ti", "Ti", "Ti", "Ti", "Ti", "P", "Ti", "In", "P", "In", "P", "P", "P", "P", "P", "P", "Al", "Al", "P", "Al", "P", "Al", "Al", "In", "In", "In", "In", "In", "P", "P", "P", "P", "P", "Al", "P", "Al", "P", "Al", "P", "Al", "P", "Al", "P", "In", "In", "In", "In", "In", "P", "P", "P", "P", "P", "Al", "P", "Al", "P", "Al", "P", "Al", "P", "Al", "P", "In", "In", "In", "In", "In", "P", "P", "P", "P", "P", "Al", "P", "Al", "P", "Al", "P", "Al", "P", "Al", "P", "In", "In", "In", "In", "In", "P", "P", "P", "P", "P", "Al", "P", "Al", "P", "Al", "P", "Al", "P", "Al", "P", "P", "P", "P", "P", "P", "In", "In", "In", "In", "In", "Al", "Al", "Al", "P", "Al", "P", "Al", "P", "P", "P", "P", "P", "P", "In", "P", "In", "In", "In", "P", "In", "Ti", "Ti", "Ti", "Ti", "Sb", "Sb", "Sb", "Ti", "Sb", "Ti", "Ti", "Ti", "Sb", "Sb", "Sb", "Sb", "Ti", "Ti", "Ti", "Ti", "Sb", "Sb", "Sb", "Sb", "Ti", "Ti", "Ti", "Ti", "Sb", "Sb", "Sb", "Sb", "Ti", "Ti", "Ti", "Ti", "Sb", "Sb", "Sb", "Sb", "Ti", "Ti", "Ti", "Ti", "Sb", "Sb", "Sb", "Sb"], "cartesian_positions_angstrom": [[0.005, 2.456, -15.956], [-4.066, 11.106, -16.143], [-0.256, 9.511, -15.88], [-8.064, 12.507, -15.934], [-4.483, 8.745, -14.875], [-8.69, 10.115, -14.788], [-7.046, 7.817, -14.8], [-1.141, 7.125, -14.575], [2.866, 6.075, -14.603], [-1.999, 3.574, -14.372], [0.471, 4.794, -14.401], [-7.395, 15.091, -14.368], [-5.7, 12.63, -14.396], [-1.926, 11.048, -14.246], [-9.852, 13.81, -14.122], [-6.259, 10.247, -13.22], [0.98, 7.274, -12.589], [-2.123, 8.748, -12.584], [-0.197, 2.127, -12.525], [-9.535, 11.604, -12.447], [-7.763, 16.518, -12.306], [-1.957, 5.451, -12.372], [-6.224, 7.712, -12.122], [0.297, 4.601, -11.967], [-6.235, 14.2, -11.924], [-4.281, 9.763, -11.84], [0.046, 9.645, -11.817], [-8.007, 9.948, -11.529], [-2.071, 7.026, -10.376], [2.158, 7.158, -10.279], [-10.055, 12.839, -10.238], [-7.967, 17.116, -10.031], [0.103, 5.814, -9.996], [-6.039, 12.664, -9.926], [-4.006, 5.462, -10.003], [-6.071, 6.66, -9.901], [-4.136, 11.168, -9.955], [-8.085, 11.485, -9.791], [-1.952, 2.83, -8.11], [-2.028, 8.452, -8.129], [-6.058, 8.45, -8.086], [-10.022, 14.249, -8.079], [-6.026, 14.256, -7.982], [0.022, 4.459, -8.038], [-8.019, 15.805, -8.035], [-3.998, 4.304, -7.956], [-4.054, 9.969, -7.939], [-8.024, 10.061, -7.93], [-8.024, 11.384, -6.018], [-6.018, 12.678, -6.018], [-4.012, 5.692, -6.018], [-2.006, 6.986, -6.018], [-4.012, 11.384, -6.018], [-6.018, 6.986, -6.018], [-12.035, 11.384, -6.018], [-10.03, 12.678, -6.018], [0.0, 5.692, -6.018], [2.006, 6.986, -6.018], [-6.018, 14.23, -4.012], [-2.006, 8.538, -4.012], [-6.018, 8.538, -4.012], [2.006, 2.846, -4.012], [-2.006, 2.846, -4.012], [-8.024, 10.09, -4.012], [-4.012, 4.398, -4.012], [-4.012, 10.09, -4.012], [-8.024, 15.782, -4.012], [0.0, 4.398, -4.012], [-8.024, 11.384, -2.006], [-6.018, 12.678, -2.006], [-4.012, 5.692, -2.006], [-2.006, 6.986, -2.006], [-4.012, 11.384, -2.006], [-6.018, 6.986, -2.006], [-12.035, 11.384, -2.006], [-10.03, 12.678, -2.006], [0.0, 5.692, -2.006], [2.006, 6.986, -2.006], [-6.018, 14.23, 0.0], [-2.006, 8.538, 0.0], [-6.018, 8.538, 0.0], [2.006, 2.846, 0.0], [-2.006, 2.846, 0.0], [-8.024, 10.09, 0.0], [-4.012, 4.398, 0.0], [-4.012, 10.09, 0.0], [-8.024, 15.782, 0.0], [0.0, 4.398, 0.0], [-8.024, 11.384, 2.006], [-6.018, 12.678, 2.006], [-4.012, 5.692, 2.006], [-2.006, 6.986, 2.006], [-4.012, 11.384, 2.006], [-6.018, 6.986, 2.006], [-12.035, 11.384, 2.006], [-10.03, 12.678, 2.006], [0.0, 5.692, 2.006], [2.006, 6.986, 2.006], [-6.018, 14.23, 4.012], [-2.006, 8.538, 4.012], [-6.018, 8.538, 4.012], [2.006, 2.846, 4.012], [-2.006, 2.846, 4.012], [-8.024, 10.09, 4.012], [-4.012, 4.398, 4.012], [-4.012, 10.09, 4.012], [-8.024, 15.782, 4.012], [0.0, 4.398, 4.012], [-8.024, 11.384, 6.018], [-6.018, 12.678, 6.018], [-4.012, 5.692, 6.018], [-2.006, 6.986, 6.018], [-4.012, 11.384, 6.018], [-6.018, 6.986, 6.018], [-12.035, 11.384, 6.018], [-10.03, 12.678, 6.018], [0.0, 5.692, 6.018], [2.006, 6.986, 6.018], [-8.019, 10.0, 7.918], [-0.007, 4.394, 7.987], [-7.995, 15.791, 7.967], [-4.043, 4.353, 8.026], [-3.993, 10.11, 8.088], [-10.018, 14.309, 7.943], [-2.014, 2.844, 8.042], [-5.966, 8.52, 8.045], [-6.046, 14.196, 8.07], [-2.018, 8.44, 8.151], [-8.073, 11.335, 9.833], [0.07, 5.62, 10.016], [-7.938, 17.186, 9.865], [-9.968, 12.795, 9.916], [-4.07, 11.5, 10.066], [-5.973, 6.954, 10.045], [-4.044, 5.511, 10.116], [2.033, 7.005, 10.086], [-6.153, 12.719, 10.187], [-1.99, 6.825, 10.19], [-8.144, 9.844, 11.648], [0.46, 4.907, 12.229], [-7.601, 16.402, 12.035], [-7.814, 13.941, 12.072], [-0.395, 9.799, 12.052], [-1.94, 3.259, 11.963], [-2.857, 8.457, 12.25], [-6.004, 8.436, 12.116], [-4.326, 10.613, 12.255], [1.268, 1.99, 12.369], [-0.422, 7.235, 12.669], [-6.571, 11.487, 12.606], [2.468, 6.295, 13.052], [-9.508, 10.54, 13.495], [-5.928, 13.706, 14.52], [-1.968, 5.67, 14.484], [-5.974, 6.895, 14.502], [-0.422, 10.117, 14.581], [2.229, 4.075, 14.754], [-4.437, 11.294, 14.724], [-8.65, 12.892, 14.756], [-0.412, 3.194, 14.328], [1.065, 7.748, 15.004], [-7.137, 10.464, 15.107], [-2.932, 9.02, 15.195], [-11.284, 11.991, 15.162], [-7.794, 8.122, 16.341], [-7.573, 15.192, 16.325], [0.218, 5.413, 16.232], [-3.821, 6.753, 16.361], [-8.414, 12.93, 17.621], [-4.376, 11.502, 17.653], [-0.386, 3.012, 17.47], [-0.423, 10.093, 17.554], [-10.964, 11.914, 17.898], [-6.961, 10.544, 17.86], [1.051, 7.685, 17.834], [-2.975, 9.079, 17.978], [-9.494, 9.523, 18.162], [-5.564, 8.125, 18.137], [2.491, 5.249, 17.969], [-1.514, 6.705, 18.018], [1.861, 2.932, 19.316], [-6.21, 12.889, 19.396], [-2.218, 4.41, 19.293], [-2.155, 11.479, 19.429], [-10.84, 12.005, 20.665], [-6.896, 10.582, 20.738], [1.192, 7.792, 20.633], [-2.804, 9.163, 20.75], [2.647, 5.326, 20.805], [-9.487, 9.547, 21.002], [-1.365, 6.801, 20.84], [-5.421, 8.186, 21.006], [-8.025, 14.21, 21.208], [-3.979, 12.852, 21.156], [0.064, 4.381, 20.904], [-3.934, 5.794, 21.165]]}}], "notes_on_the_results": {"notes": ["the search could add or remove atoms at the chemical potentials given, as if from a reservoir, and the interface energy includes what that gained; had the two crystals been their only source, with pure elements left over or the alloy's proportions shifted, the same cells would give 1.02 J/m², or less if those elements reacted in turn"]}, "run_times": ["structure search with the learned potential PET-MAD (205 atoms): 865 s on 16 vCPUs (AMD EPYC).", "structure search with the learned potential PET-MAD (196 atoms): 1,184 s on 16 vCPUs (AMD EPYC).", "r²SCAN relaxation of a contact's cell in our DFT code (196 atoms): 684 s on 32 vCPUs (AMD EPYC).", "r²SCAN single point of a contact's cell in our DFT code (196 atoms): 91 s on 32 vCPUs (AMD EPYC).", "r²SCAN single point of the bulk semiconductor in our DFT code (4 atoms): 7 s on 16 vCPUs (Intel Xeon).", "r²SCAN single points of the bulk references in our DFT code, 5 runs (1 to 4 atoms): 5 to 11 s each on 8 vCPUs (AMD EPYC, Intel Xeon).", "r²SCAN single points of the bulk references in our DFT code, 2 runs (1 to 2 atoms): 5 to 6 s each on 16 vCPUs (AMD EPYC)."]}